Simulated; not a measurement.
{"formula": "VFeRh2", "space_group": "P4/mmm", "property": "plasma frequency and Fermi velocity", "method": {"name": "r²SCAN", "program": "The DFT code and BoltzTraP2 26.3.1", "known_error": "In our tests on 28 metals, its plasma frequencies missed the measured ones by 13% in the median and were mostly too high, most of all in the magnets Fe and FeSn, at 1.7 and 2.6 times the measured."}, "notes": ["BoltzTraP2 interpolated the bands from 343 irreducible k-points. The sums over the Fermi surface are at 300 K, without spin–orbit coupling. The plasma frequency is Drude's, unscreened. All electrons are taken to have one mean free path λ, which isn't calculated. Correlations that make electrons heavier are left out.", "These are the figures of the magnetic order that is given, and can change much with that order.", "The remaining notes are on the crystal's structure and ground state.", "r²SCAN can give a metal moments that are too large, or that the real one lacks, and can choose the wrong order."], "values": {"plasma_frequency_eV": 5.17, "rms_fermi_velocity_1e5_m_per_s": 4.35, "resistivity_times_mean_free_path_1e-16_ohm_m2": 8.84, "lowest_plasma_frequency_eV": 4.89, "highest_plasma_frequency_eV": 5.29, "resistivity_times_mean_free_path_along_best_axis_1e-16_ohm_m2": 8.4, "resistivity_times_mean_free_path_along_worst_axis_1e-16_ohm_m2": 9.86, "spin_polarisation_of_current_percent": -35}, "structure": {"cell": {"a": 3.86, "c": 3.574}, "sites": [["V", "1a", 0, 0, 0], ["Fe", "1c", 0.5, 0.5, 0], ["Rh", "2e", 0, 0.5, 0.5]], "relaxed_in": "r²SCAN", "starting_structure": "a calculated one from the Alexandria database"}, "ground_state": {"method": "r²SCAN", "program": "dft", "energy_above_hull_meV_per_atom": 0, "magnetic_order": "ferrimagnetic"}, "notes_on_the_results": {"notes": ["The plasma frequency is 5.29 eV in the ab plane and 4.89 along c, with a root mean square of 5.17.", "The resistivity times λ is 8.40 × 10⁻¹⁶ Ω m² in the ab plane and 9.86 along c, with a harmonic mean of 8.84.", "The mean plasma frequency is 2.95 eV for the majority spin and 4.24 eV for the minority spin, which add in squares. In these sums the two spins have 0.15 and 0.57 states per eV and atom, with root-mean-square velocities of 5.39 and 4.02 × 10⁵ m/s. With one relaxation time, the current's spin polarisation is 35%, in favour of the minority spin."]}, "run_times": {"this_property": ["r²SCAN single point with band energies (4 atoms, 3,744 k-points, bands at 140 k-points, spin-polarised): 25 s on 4 vCPUs (AMD EPYC).", "r²SCAN single point with band energies, 2 runs (4 atoms, 3,744 k-points, spin-polarised): 7 s (bands at 320 k-points) and 16 s (bands at 343 k-points) on 16 vCPUs (AMD EPYC).", "BoltzTraP2, band interpolation and Boltzmann transport, 2 runs (4 atoms, 12 bands): 11 s (140 irreducible k-points) and 12 s (343 irreducible k-points) on 4 vCPUs (AMD EPYC).", "Together these used 9.3 vCPU-minutes."]}}